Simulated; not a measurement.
{"formula": "C10H13NO6", "space_group": "P1", "property": "relaxed structure and formation energy", "method": {"name": "r²SCAN+rVV10", "program": "dft", "known_error": "On molecular and organic crystals with hydrogen in our tests, none with a Hubbard U, it put 14 formation energies 0.1 eV per atom below their measured enthalpies, and made volumes 5% too small, on average. Its competing phases and elements may have used any of our builds. Put on one zero, their energies agreed within 0.13 meV per atom in nine of ten, but about one magnetic run in fifty ended in another state."}, "notes": ["The hull is built from a list of measured and predicted phases of these elements, in the same method. Most of those were relaxed by a learned potential and then loosely by DFT, which in a few left the potential's cell as it was.", "The formation energy leaves out zero-point energy, which matters with so much hydrogen, and in our tests those of compounds rich in N–H bonds lay 0.06 to 0.19 eV per atom below their measured enthalpies.", "The cohesive energy is relative to free atoms, and not to free molecules.", "An organic compound can lie far above the hull and still keep, since its bonds change only over high barriers.", "The groups are judged by their atoms' distances, and leave out bonds to metals.", "A label such as C1 counts that element's sites, in the structure's order.", "The formation energy is relative to graphite, H₂ molecules, O₂ molecules and N₂ molecules.", "Our list of phases has no other structure of this formula, so none was compared.", "In a crystal of molecules, the gap in r²SCAN+rVV10 was typically 35 to 45% narrower than by G₀W₀ in our tests."], "structure": {"cell": {"a": 5.978, "b": 7.421, "c": 12.704, "alpha": 88.01, "beta": 77.56, "gamma": 70.21}, "sites": [["C", "1a", 0, 0, 0], ["C", "1a", 0.0026, 0.111, 0.5482], ["C", "1a", 0.0088, 0.9058, 0.5393], ["C", "1a", -0.0009, 0.4847, 0.9053], ["C", "1a", 0.0493, 0.484, 0.7933], ["C", "1a", 0.0688, 0.0053, 0.8884], ["C", "1a", 0.1788, 0.9409, 0.0596], ["C", "1a", 0.1872, 0.4288, 0.9604], ["C", "1a", 0.29, 0.4262, 0.7378], ["C", "1a", 0.3136, 0.9491, 0.8382], ["C", "1a", 0.4244, 0.8835, 0.0106], ["C", "1a", 0.4273, 0.3726, 0.9032], ["C", "1a", 0.4495, 0.2191, 0.2334], ["C", "1a", 0.491, 0.8874, 0.8991], ["C", "1a", 0.4806, 0.3709, 0.7911], ["C", "1a", 0.519, 0.3981, 0.209], ["C", "1a", 0.6124, 0.4501, 0.303], ["C", "1a", 0.6602, 0.6363, 0.2744], ["C", "1a", 0.776, 0.6937, 0.516], ["C", "1a", 0.7929, 0.8947, 0.4974], ["H", "1a", 0.0542, 0.9033, 0.6847], ["H", "1a", 0.1777, 0.828, 0.4812], ["H", "1a", 0.1696, 0.0398, 0.2104], ["H", "1a", 0.1451, 0.4294, 0.0476], ["H", "1a", 0.1897, 0.804, 0.2018], ["H", "1a", 0.1749, 0.5079, 0.2029], ["H", "1a", 0.1926, 0.4766, 0.5905], ["H", "1a", 0.2826, 0.5251, 0.3965], ["H", "1a", 0.3685, 0.9549, 0.7516], ["H", "1a", 0.4403, 0.2867, 0.5868], ["H", "1a", 0.4526, 0.5112, 0.5928], ["H", "1a", 0.4741, -0.0436, 0.5854], ["H", "1a", 0.5609, 0.8354, 0.0593], ["H", "1a", 0.5376, 0.9084, 0.2972], ["H", "1a", 0.575, 0.3291, 0.9457], ["H", "1a", 0.6655, 0.3693, 0.136], ["H", "1a", 0.6674, 0.3263, 0.7454], ["H", "1a", 0.6817, 0.8434, 0.8593], ["H", "1a", 0.7866, 0.3408, 0.3067], ["H", "1a", 0.8227, 0.919, 0.4107], ["H", "1a", 0.8096, 0.0411, 0.0402], ["H", "1a", 0.8116, 0.5298, 0.9497], ["H", "1a", 0.904, 0.5287, 0.7494], ["H", "1a", 0.9227, 0.9829, 0.2034], ["H", "1a", 0.9549, 0.3486, 0.4725], ["H", "1a", 0.9298, 0.0567, 0.8414], ["O", "1a", 0.007, 0.8234, 0.6412], ["O", "1a", 0.0412, 0.1698, 0.6291], ["O", "1a", 0.2364, 0.2332, 0.2326], ["O", "1a", 0.3145, 0.5524, 0.1934], ["O", "1a", 0.4509, 0.458, 0.4017], ["O", "1a", 0.4949, 0.7895, 0.3272], ["O", "1a", 0.5726, 0.0325, 0.5514], ["O", "1a", 0.5856, 0.6853, 0.5759], ["O", "1a", 0.6145, 0.0695, 0.2521], ["O", "1a", 0.8328, 0.6407, 0.2035], ["O", "1a", 0.9571, 0.2103, 0.4639], ["O", "1a", 0.959, 0.5539, 0.4702], ["N", "1a", 0.1107, 0.9407, 0.1766], ["N", "1a", 0.3472, 0.4243, 0.6203]], "relaxed_in": "r²SCAN+rVV10", "before_relaxation": {"source": "a measured one from the Crystallography Open Database", "space_group": "P1", "cell": {"a": 6.117, "b": 7.466, "c": 12.96, "alpha": 86.76, "beta": 76.88, "gamma": 70.71}, "sites": [["C", "1a", 0, 0, 0], ["C", "1a", 0.0002, 0.1342, 0.5488], ["C", "1a", 0.0037, 0.9297, 0.5376], ["C", "1a", 0.0202, 0.4932, 0.9033], ["C", "1a", 0.0623, 0.4945, 0.7932], ["C", "1a", 0.0721, 0.0046, 0.8898], ["C", "1a", 0.1742, 0.9427, 0.0592], ["C", "1a", 0.2015, 0.44, 0.9554], ["C", "1a", 0.2977, 0.4409, 0.7373], ["C", "1a", 0.3109, 0.9492, 0.8413], ["C", "1a", 0.4116, 0.8882, 0.0115], ["C", "1a", 0.4371, 0.3853, 0.8976], ["C", "1a", 0.4434, 0.2181, 0.2341], ["C", "1a", 0.4802, 0.89, 0.9026], ["C", "1a", 0.4837, 0.387, 0.7863], ["C", "1a", 0.5043, 0.4024, 0.2129], ["C", "1a", 0.5967, 0.4524, 0.3036], ["C", "1a", 0.6515, 0.6368, 0.2738], ["C", "1a", 0.77, 0.7174, 0.5198], ["C", "1a", 0.785, 0.9199, 0.504], ["H", "1a", 0.0682, 0.9344, 0.658], ["H", "1a", 0.1479, 0.8608, 0.4831], ["H", "1a", 0.15, 0.0261, 0.2036], ["H", "1a", 0.168, 0.4402, 0.0307], ["H", "1a", 0.1703, 0.8227, 0.1981], ["H", "1a", 0.1722, 0.5164, 0.216], ["H", "1a", 0.2114, 0.4993, 0.5989], ["H", "1a", 0.2742, 0.5394, 0.407], ["H", "1a", 0.3591, 0.9516, 0.7663], ["H", "1a", 0.4119, 0.319, 0.5956], ["H", "1a", 0.4535, 0.504, 0.5964], ["H", "1a", 0.4802, 0.0154, 0.595], ["H", "1a", 0.5277, 0.8495, 0.0533], ["H", "1a", 0.5392, 0.9144, 0.3], ["H", "1a", 0.5644, 0.3473, 0.9333], ["H", "1a", 0.6286, 0.3864, 0.1458], ["H", "1a", 0.6425, 0.3511, 0.7459], ["H", "1a", 0.6442, 0.8504, 0.8693], ["H", "1a", 0.7487, 0.35, 0.3076], ["H", "1a", 0.7972, 0.9521, 0.4274], ["H", "1a", 0.8364, 0.035, 0.0336], ["H", "1a", 0.861, 0.5302, 0.9433], ["H", "1a", 0.9352, 0.5308, 0.7575], ["H", "1a", 0.9412, 0.973, 0.1946], ["H", "1a", 0.9522, 0.3484, 0.472], ["H", "1a", 0.9563, 0.0461, 0.8479], ["O", "1a", 0.0189, 0.8392, 0.6358], ["O", "1a", 0.0454, 0.1858, 0.6249], ["O", "1a", 0.2419, 0.2236, 0.2316], ["O", "1a", 0.2969, 0.5531, 0.2012], ["O", "1a", 0.4346, 0.4628, 0.4009], ["O", "1a", 0.4915, 0.7887, 0.3249], ["O", "1a", 0.579, 0.0515, 0.5647], ["O", "1a", 0.5848, 0.7048, 0.5767], ["O", "1a", 0.6126, 0.073, 0.2504], ["O", "1a", 0.8222, 0.638, 0.2042], ["O", "1a", 0.9424, 0.2414, 0.4671], ["O", "1a", 0.948, 0.5838, 0.4746], ["N", "1a", 0.1021, 0.941, 0.1748], ["N", "1a", 0.3485, 0.4408, 0.621]]}}, "values": {"formation_energy_eV_per_atom": -0.494, "energy_above_hull_meV_per_atom": 175, "cohesive_energy_eV_per_atom": 4.81, "band_gap_eV": 4.62, "gap_is_direct": false, "least_direct_gap_eV": 4.72, "density_g_per_cm3": 1.56, "volume_Å3_per_atom": 8.62, "magnetic_order": "none", "covalent_groups_of_non_metals_per_formula_unit": {"C6H8N": 1, "C4H5O6": 1}, "dimensions_of_bonding": 0, "is_polar": true, "nearest_neighbours_Å": {"H–O": 0.97, "H–N": 1.02, "C–H": 1.08, "C–O": 1.22, "C–C": 1.38}, "neighbours": {"C1, C4, C5, C6, C8, C10, C11, C12, C14 and C15": "1 H at 1.08 to 1.09 Å and 2 C at 1.38 to 1.39 Å (C–C–C 119 to 121°)", "C2, C13, C18 and C19": "2 O at 1.22 to 1.31 Å (124 to 127° apart) and 1 C at 1.52 to 1.54 Å", "C3, C16, C17 and C20": "1 H at 1.09 to 1.10 Å, 1 O at 1.40 to 1.41 Å and 2 C at 1.52 to 1.54 Å", "C7 and C9": "2 C at 1.38 to 1.39 Å and 1 N at 1.45 to 1.46 Å", "H1": "1 O at 0.97 Å, facing 1 O at 2.06 Å (O–H···O 117°)", "H2, H4, H9, H13, H15, H16, H17, H18, H19, H20, H21, H22, H23 and H26": "1 C at 1.08 to 1.10 Å", "H3, H11 and H24": "1 N at 1.04 to 1.05 Å, facing 1 O at 1.66 to 1.72 Å (N–H···O 163 to 175°)", "H5 and H10": "1 N at 1.04 Å, facing 1 O at 1.76 to 1.81 Å (N–H···O 157 to 169°)", "H6, H8 and H12": "1 O at 0.98 Å, facing 1 O at 1.89 to 1.95 Å (O–H···O 123 to 140°)", "H7": "1 N at 1.02 Å, facing 1 O at 2.22 Å (N–H···O 159°)", "H14": "1 O at 1.04 Å, facing 1 O at 1.48 Å (O–H···O 176°)", "H25": "1 O at 1.03 Å, facing 1 O at 1.53 Å (O–H···O 173°)", "O1, O4, O5, O6, O7 and O11": "1 H at 0.97 to 1.04 Å and 1 C at 1.30 to 1.41 Å", "O2, O3, O8, O9, O10 and O12": "1 C at 1.22 to 1.27 Å", "N1 and N2": "3 H at 1.02 to 1.05 Å and 1 C at 1.45 to 1.46 Å"}, "lowest_mixture_of_other_formulas": [{"formula": "H2O", "space_group": "R-3", "share_of_atoms": 0.4, "formation_energy_eV_per_atom": -1.067, "structure_is_from": "the Materials Project"}, {"formula": "C", "share_of_atoms": 0.317}, {"formula": "(NH4)2CO3·H2O", "space_group": "Pnma", "share_of_atoms": 0.283, "formation_energy_eV_per_atom": -0.855, "structure_is_from": "OQMD"}], "energy_above_that_mixture_meV_per_atom": 175}, "measured": ["The calculation began from the structure of COD 7214764 (Yoshii et al., CrystEngComm, 2012, doi:10.1039/c2ce25945a)."], "notes_on_the_results": {"notes": ["DFT reaches this structure both by itself and after a learned potential has taken the relaxation's first steps. No distortion of lower symmetry was looked for, except any that an order of spins or orbitals brings, so the crystal may be unstable against one.", "The strongest bonds, judged by their lengths, form separate C₆H₈N and C₄H₅O₆ groups, and the shortest contact between those is H–O at 1.48 Å. That joins two of one kind of part, and not parts of different kinds. Between atoms other than H it is O–O at 2.51 Å.", "No moments survive from a start with parallel spins.", "The band gap is indirect, from the zone-boundary point k = (0.5, 0, 0) to the zone-boundary point k = (0, 0, 0.5). The least direct gap lies at the zone-boundary point k = (0.5, 0, 0). Here k is in the reciprocal axes of the conventional cell."]}, "run_times": {"relaxation_and_ground_state": ["The learned potential PET-MAD, first guess at the structure, which DFT may not use (60 atoms): 68 s on 4 vCPUs (AMD EPYC).", "r²SCAN+rVV10 single point, 2 runs (60 atoms, 24 k-points, spin-polarised): 21 to 26 s each on 16 vCPUs (AMD EPYC).", "r²SCAN+rVV10 relaxation, 3 runs (60 atoms): from 26 s (12 k-points, 12 steps) to 58 s (24 k-points, 14 steps) on 16 vCPUs (AMD EPYC), summing to 2.1 min.", "r²SCAN+rVV10 single point with band energies, 2 runs (60 atoms, 24 k-points): 32 s (bands at 60 k-points) and 62 s (bands at 113 k-points) on 16 vCPUs (AMD EPYC).", "Together these used 76 vCPU-minutes."]}}